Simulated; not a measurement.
{"formula": "MoGaAl4", "space_group": "P6_322", "property": "relaxed structure and formation energy", "method": {"name": "r²SCAN", "program": "dft", "known_error": "On alloys and other crystals with few anions or none in our tests, it missed measured formation enthalpies by 0.05 eV per atom and volumes by 1.5% on average. Its competing phases and elements may have used any of our builds. Put on one zero, their energies agreed within 0.13 meV per atom in nine of ten, but about one magnetic run in fifty ended in another state."}, "notes": ["A learned potential took the relaxation's first steps, and DFT finished it. No distortion of lower symmetry was looked for, except any that an order of spins or orbitals brings, so the crystal may be unstable against one.", "The hull is built from a list of measured and predicted phases of these elements, in the same method. Most of those were relaxed by a learned potential and then loosely by DFT, which in a few left the potential's cell as it was.", "In our tests the cohesive energies of 22 transition metals missed by 0.4 eV per atom on average, and a compound carries its elements' errors in proportion.", "The states at the Fermi level are averaged over about 0.1 eV.", "A label such as Al1 counts that element's sites, in the structure's order.", "The formation energy is relative to bcc Mo, α-Ga and fcc Al.", "Our list of phases has no other structure of this formula, so none was compared."], "values": {"formation_energy_eV_per_atom": -0.22, "energy_above_hull_meV_per_atom": 31, "cohesive_energy_eV_per_atom": 4.03, "band_gap_eV": 0.0, "states_at_fermi_level_per_eV_per_atom": 0.15, "unenhanced_sommerfeld_coefficient_mJ_per_K2_per_mol_of_atoms": 0.35, "density_g_per_cm3": 5.0, "volume_Å3_per_atom": 15.13, "magnetic_order": "none", "dimensions_of_bonding": 3, "is_polar": false, "nearest_neighbours_Å": {"Ga–Al": 2.72, "Mo–Al": 2.72, "Al–Al": 2.74}, "neighbours": {"Mo": "9 Al (6 at 2.72 and 3 at 2.83 Å) and 3 Ga at 2.83 Å [cuboctahedron]", "Ga": "9 Al (6 at 2.72 and 3 at 2.83 Å) and 3 Mo at 2.83 Å [cuboctahedron]", "Al1": "6 Al at 2.74 Å, 3 Mo at 2.83 Å and 3 Ga at 2.83 Å [cuboctahedron]", "Al2": "2 Mo at 2.72 Å, 2 Ga at 2.72 Å and 8 Al (2 at 2.74, 4 at 2.81 and 2 at 2.86 Å) [anticuboctahedron]"}, "lowest_mixture_of_other_formulas": [{"formula": "MoAl5", "space_group": "P6_322", "share_of_atoms": 0.5, "formation_energy_eV_per_atom": -0.266, "structure_is_from": "the Materials Project"}, {"formula": "MoAl3", "space_group": "C2/m", "share_of_atoms": 0.333, "formation_energy_eV_per_atom": -0.355, "structure_is_from": "the Materials Project"}, {"formula": "Ga", "share_of_atoms": 0.167}], "energy_above_that_mixture_meV_per_atom": 31}, "structure": {"cell": {"a": 4.895, "c": 8.751}, "sites": [["Mo", "2c", "1/3", "2/3", 0.25], ["Ga", "2d", "1/3", "2/3", 0.75], ["Al", "2b", 0, 0, 0.25], ["Al", "6g", 0.6623, 0, 0]], "relaxed_in": "r²SCAN", "before_relaxation": {"source": "a calculated one, made by putting other elements into a structure from the Materials Project or the Crystallography Open Database and relaxing it with the learned potential PET-OMat", "space_group": "P6_322", "cell": {"a": 4.91, "c": 8.854}, "sites": [["Mo", "2c", "1/3", "2/3", 0.25], ["Ga", "2d", "1/3", "2/3", 0.75], ["Al", "2b", 0, 0, 0.25], ["Al", "6g", 0.662, 0, 0]]}}, "notes_on_the_results": {"notes": ["No moments survive from a start with parallel spins.", "Its electrons could fill whole bands, but these overlap the next by at least 1.55 eV."]}, "run_times": {"relaxation_and_ground_state": ["The learned potential PET-MAD, first guess at the structure, which DFT may not use (12 atoms): 13 s on 4 vCPUs (AMD EPYC).", "r²SCAN single point, 4 runs (12 atoms): from 7 s (196 k-points, light settings) to 14 s (196 k-points, spin-polarised, light settings) on 4 vCPUs (AMD EPYC), summing to 46 s.", "r²SCAN relaxation (12 atoms, 320 k-points, 5 steps): 12 s on 16 vCPUs (AMD EPYC).", "r²SCAN single point with band energies (12 atoms, 320 k-points, bands at 128 k-points): 9 s on 16 vCPUs (AMD EPYC).", "Together these used 9.5 vCPU-minutes."]}}